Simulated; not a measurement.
{"film": "amorphous Ga–Zn oxide (Ga:Zn = 2:1)", "defect": "an added O₂ molecule", "series": "O₂ molecules in amorphous Ga–Zn oxide (Ga:Zn = 2:1), from site to site", "method": "Plane-wave PAW DFT in our DFT code, at the one k-point (¼, ¼, ¼) and at the film's own fixed lattice. r²SCAN found the structures, with the middle of a smooth cutoff at 330 eV in the searches and then at 540 eV. HSE06, DD-PBE0 and HISS are single points at those structures, at 510 eV. DD-PBE0 has 1/ε∞ = 0.313 of exact exchange, by the film's calculated ε∞, and HISS is a double range-separated hybrid. An even number of electrons was relaxed without spin, and then tested for a lower magnetic state in r²SCAN, but not in the hybrids. \"HSE06, relaxed\" is no single point, but has each structure converged again in HSE06. At each charge DFT relaxed starting structures about the site. Where a first round of those gave a form of the wanted sort, with an even number of electrons, a learned potential proposed more. The lowest form of that sort was taken, which needn't be the lowest in the cell. Where hops were searched, it then settled, step by step, into any lower minimum that it reaches with its charge kept, either over less than 0.2 eV or, if that minimum is no hop away, by a way no higher than its lowest hop. The film wasn't annealed about it. The two added O stay bonded: as a molecule at 0, a superoxide at −1 and a peroxide at −2. Unlike other even forms, the molecule was relaxed with spin, as a triplet, and has to keep at least 1.4 of its spin of 2 on its own atoms. Two separate added O may lie lower, and so may the charge −4, as two oxide ions. The first starts lay within about 3.5 Å of the chosen O, and were followed wherever they relaxed to. No dispersion correction was added, which would lower a molecule's energy in the film. Its turning and rattling are treated as harmonic vibrations, which is crude in a wide void. A hop moves the defect by over 1.5 Å, or changes which anions are bonded to each other. It keeps its charge all the way, and in r²SCAN has a barrier back of at least 0.15 eV. Ways on which the charge leaves for a band weren't aimed at, and don't count. A hop may only cross the void that it's in, and leaving that can take several times as much, so the lowest doesn't show how mobile it is. It starts beside its cell's widest void, so the barriers to leaving that are probably higher than those between narrower places. Only the triplet's moves to other voids were aimed at, and at most sites only to those in which the molecule has at least 1.6 of its spin. That shuts out narrow voids, and any where it shares its spin with the film's O. A way counts if it keeps 1.4 at every minimum, though it may have less at a saddle. Splitting, or bonding to the film's O as a singlet, may be easier. A hop's barrier is r²SCAN's highest saddle over the start, with no zero-point energy or correction for images. Where it has several, those within 0.1 eV of that one were tested too, and some lower ones, as where its prefactor is large. Its rate adds the waiting time over any of them that lengthens the wait by a quarter or more in some method. An untested one may still be the slowest. A rate is along that one way, and counts no time in any minimum but the start. A hop's end may fall further. A single hop may be undone, so these aren't the activation energies of diffusion. Climbing-image nudged elastic bands (NEBs) ran towards the likeliest neighbouring minima. A saddle was sought at each hump, and any that converged was relaxed down both sides, until saddles, or NEBs with no hump, joined the two ends, or a few rounds had run. The lowest hops found are given, with each sort of end in turn. Rates are from harmonic transition-state theory with quantum modes and no thermal expansion, times Skodje and Truhlar's tunnelling factor for a parabolic barrier. A prefactor is one saddle's rate divided by exp(−barrier/kT), so it includes the zero-point energy, which the barrier leaves out. Every method's rate has r²SCAN's prefactor, in which any other mode within 15 cm⁻¹ of zero counts as 15. The modes are the whole cell's, at the lower cutoff. Structures and charges are r²SCAN's. A way that was still unjoined after a few rounds of NEBs was dropped, unless those put it under every joined hop, in which case more were run. In, Ga and Zn count as bonded to O, F or N within 2.65, 2.35 and 2.5 Å, and to Cl within 0.35 more. Two anions are bonded within 2.1 Å, or 2.3 with Cl. A metal's count of O leaves out an added O₂. Its bond to O is broken or made if it passes that length by 0.15 Å on both sides.", "film's_making": "The film is modelled by 8 cubic, periodic and stoichiometric cells of 168 atoms, with no surface and no hydrogen of their own. A learned potential cooled each from a melt, at 10 K/ps from 1,900 to 700 K, at no pressure. r²SCAN relaxed the cells to zero pressure, though a cube keeps a shear stress of about 1 GPa, and aged them: it put a vacancy (neutral, and +2) or a proton at each O, or a hydride beside each metal atom, relaxed, undid that and relaxed again, and kept any form that was over 0.04 eV lower with no O–O or metal–metal bond. A wider search can still find lower ones. A sputtered or ALD film isn't made so, and its structure may differ.", "known_errors": "At 14 sites of seven such defects in two compositions, r²SCAN's search was repeated with about twice the starts and paths. Two, of F and Cl in an O's place, found lower starts and hadn't ended. Of the others' 14 lowest barriers, eight stayed within 0.05 eV, and six fell, by 3 to 23%, so a lower hop is often missed. Converged again in cells four times as large, in r²SCAN at the lower cutoff, 13 barriers moved by 0.06 eV (root mean square; 4% of their mean), and one of them by about 20%. Another, which moves 26 atoms, didn't converge there. At the same structures, 94 r²SCAN barriers, none of them O₂'s, differed in VASP by 0.05 eV (root mean square; 4% of their mean), and the oxide ion's by 9%. Against the RPA at the same structures, 131 barriers of F, Cl, N₂ and the oxide ion differed by 8% in r²SCAN, 4% in HSE06, 5% in DD-PBE0 and 14% in HISS (root mean squares, over their mean of 1.3 eV). These defects' prefactors weren't tested, and nor was the harmonic approximation.", "lab_check": "We know of no measured barrier or rate that is surely this defect's, so these values are unchecked.", "cell": {"atoms": "Ga48 Zn24 O96", "side_Å": 12.69, "film's_density_g/cm³": 5.08}, "site": "cell 3, site 163, an O that was chosen beside its cell's widest void", "charges": [{"charge": "0", "start": {"it_is": "a triplet O₂ molecule", "bonds": ["O–O at 1.208 Å"], "its_anions": [{"atom": "O", "its_metals_(and_how_many_O_each_has)": "Zn at 2.34 Å (4 O)", "Bader_charge_e": -0.08, "spin": 0.9}, {"atom": "O", "its_metals_(and_how_many_O_each_has)": "none", "Bader_charge_e": -0.03, "spin": 0.93}]}, "other_charges'_lowest_forms,_with_electrons_at_the_conduction_edge": {"−1": {"away_Å": 0.5, "over_this_start,_with_that_move_but_no_barrier_eV": {"r²SCAN": -0.86, "HSE06": -1.17, "DD-PBE0": -1.73, "HISS": -1.65, "HSE06, relaxed": -1.18}}, "−2": {"away_Å": 0.9, "over_this_start,_with_that_move_but_no_barrier_eV": {"r²SCAN": -1.36, "HSE06": -1.84, "DD-PBE0": -2.89, "HISS": -2.58, "HSE06, relaxed": -1.88}}}, "search": "12 relaxations at neighbouring places, 15 NEBs and 16 saddles, some of which may be the same", "hops": [{"hop": "O₂ moves to another place", "its_move_Å": 4.38, "saddles_on_the_way": 4, "film's_change": {"furthest_move": "O by 4.61 Å", "move_over_0.5_Å": "6 O, 1 Ga and 1 Zn", "bonds_broken": "1 Ga–O and 2 Zn–O", "bonds_made": "2 Ga–O and 2 Zn–O"}, "saddle": {"its_unstable_mode_moves_most": "O", "bonds": ["O–O at 1.217 Å"], "its_anions": [{"atom": "O", "its_metals_(and_how_many_O_each_has)": "none", "Bader_charge_e": -0.12, "spin": 0.83}, {"atom": "O", "its_metals_(and_how_many_O_each_has)": "none", "Bader_charge_e": -0.04, "spin": 0.92}], "atoms_within_3.5_Å_of_the_moving_O_xyz": "O 0.00 0.00 0.00; O 0.07 -0.36 -1.16; O 1.65 -1.71 0.26; Ga -1.80 -1.65 0.18; O -0.49 2.03 -1.32; O -2.58 -0.34 -0.75; O -1.36 1.18 2.03; Zn 2.26 -0.45 1.62; O -1.36 -1.59 1.92; O -0.75 -2.74 -0.92; Ga 2.38 -1.24 -1.36; Ga 0.73 1.47 -2.58; Zn 0.30 3.20 -0.07; Ga -2.39 1.36 -1.68; Ga 0.16 1.66 2.82; O 2.24 0.31 -2.39; O 3.22 0.95 0.64; O 1.34 0.24 3.19", "imaginary_wavenumber_cm⁻¹": 82}, "end": {"it_is": "a triplet O₂ molecule", "bonds": ["O–O at 1.227 Å"], "its_anions": [{"atom": "O", "its_metals_(and_how_many_O_each_has)": "none", "Bader_charge_e": -0.09, "spin": 0.86}, {"atom": "O", "its_metals_(and_how_many_O_each_has)": "Zn at 2.28 Å (4 O)", "Bader_charge_e": -0.2, "spin": 0.72}]}, "end_over_the_start_eV": {"r²SCAN": 1.97, "HSE06": 2.18, "DD-PBE0": 2.24, "HISS": 2.35, "HSE06, relaxed": 2.14}, "barrier_eV": {"r²SCAN": 2.42, "HSE06": 2.5, "DD-PBE0": 2.51, "HISS": 2.6}, "barrier's_range_across_methods": {"eV": 0.18, "percent_of_their_mean": 7}, "zero-point_change_eV": 0.03, "other_saddles_that_slow_it": [{"over_r²SCAN's_highest_eV": {"r²SCAN": -0.02, "HSE06": 0.01, "DD-PBE0": 0.0, "HISS": 0.0}, "imaginary_wavenumber_cm⁻¹": 67, "zero-point_change_eV": 0.05, "prefactor_THz": {"100 °C": 0.14, "250 °C": 0.17, "400 °C": 0.18}}], "rates": {"100 °C": {"prefactor_THz": 0.84, "log10_of_the_rate_per_second": {"r²SCAN": -21.4, "HSE06": -22.8, "DD-PBE0": -22.9, "HISS": -24.0}, "range_in_decades": 2.6}, "250 °C": {"prefactor_THz": 0.95, "log10_of_the_rate_per_second": {"r²SCAN": -12.0, "HSE06": -13.0, "DD-PBE0": -13.1, "HISS": -13.9}, "range_in_decades": 1.8}, "400 °C": {"prefactor_THz": 1.0, "log10_of_the_rate_per_second": {"r²SCAN": -6.8, "HSE06": -7.6, "DD-PBE0": -7.6, "HISS": -8.3}, "range_in_decades": 1.4}}, "notes": ["At the saddle, relaxing in HSE06 led to another structure, with a move of 0.7 Å, so that has no value.", "Its rates count the other saddle given too, while the barrier and the prefactor beside them are those of r²SCAN's highest alone. A height over it is from single points at both saddles, as the search left them, with spin."]}], "notes": ["In r²SCAN, HSE06, DD-PBE0, HISS and relaxed HSE06, another charge's lowest form lies under the top of every hop that was found, so it may sooner change its charge in a film that has free electrons. Doing so in place may take more."]}], "note_on_the_runs": "A run of rough relaxations has up to four, with the time of all and the steps of the longest.", "run_times": ["rough r²SCAN relaxations of a search, in our DFT code, 3 runs (170 atoms): 824 to 1,197 s each on 8 vCPUs (AMD EPYC).", "rough r²SCAN bands, with their saddles and descents, in our DFT code, 15 runs (170 atoms): 206 to 12,537 s each on 8 vCPUs (AMD EPYC, Intel Xeon).", "r²SCAN saddle search and single point, in our DFT code (170 atoms): 617 s on 16 vCPUs (AMD EPYC).", "single points in HSE06, DD-PBE0, HISS, with the search for lower states, in our DFT code, 2 runs (170 atoms): 215 to 265 s each on one H100.", "HSE06 saddle search and single point, in our DFT code (170 atoms): 141 s on one H100.", "r²SCAN relaxation and single point, in our DFT code (170 atoms): 444 s on 16 vCPUs (AMD EPYC).", "HSE06 relaxation and single point, in our DFT code (170 atoms): 76 s on one H100.", "the whole cell's rough r²SCAN force constants, by finite differences, in our DFT code, 3 runs (170 atoms): 282 to 295 s each on one H100.", "single points in r²SCAN, HSE06, DD-PBE0, HISS, with the search for lower states, in our DFT code, 4 runs (170 atoms): 311 to 328 s each on one H100."]}